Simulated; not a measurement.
{"formula": "AgIrF6", "space_group": "R-3", "property": "surface energy and band edges", "of": {"face": "(1 1 -2 0)", "termination": "F, with F at 0.70 Å beneath it as cut"}, "method": {"name": "r²SCAN on a slab, with HSE06 for the band edges that are marked so", "program": "dft", "known_error": "Magnets with a gap are untested, and on ten faces of other crystals ionisation energies were on average 0.8 eV too low in r²SCAN and 0.4 eV off in HSE06, and up to 1.7 and 1.1 too low."}, "notes": ["The slab was started in the crystal's magnetic order, and no other was tried at the face.", "The moments are sizes, for each element's outermost atoms, however deep those lie. Each is within a sphere whose radius is about 0.4 of its atom's shortest bond, so a change in that bond at the face changes the value by that alone.", "The cut isn't flat, but goes round some atoms.", "The cut breaks 9.0 Ag–F (2.33 to 2.44 Å) bonds per nm², for the two new faces together.", "The slab's atoms weren't shaken in DFT, so any distortion that orders the orbitals at the face may have been missed. In our tests with a U on six faces whose ions have a choice of orbitals, shaking lowered two surface energies, by 12 and 23%.", "The slab is bare and stoichiometric. A learned potential (PET-OMat) chose its cut and starting positions, from which r²SCAN relaxed it, with its middle held. A reconstruction may have been missed.", "The remaining notes are on the crystal's structure and ground state.", "The ground state's two gaps alone don't show whether spin–orbit coupling has inverted the bands.", "The magnetic orders were compared without spin–orbit coupling, which is strong on Ir, and can change which is lowest.", "r²SCAN can choose the wrong magnetic order, or give one to a crystal that really has none."], "caution": "Some of these results are doubtful; see the notes after them.", "values": {"surface_energy_J_per_m2": 0.22, "ionisation_energy_eV": 7.45, "electron_affinity_eV": 7.21, "ionisation_energy_hse06_eV": 8.63, "electron_affinity_hse06_eV": 7.26, "gap_at_face_eV": 0.25, "tensile_surface_stress_averaged_over_directions_N_per_m": 0.2, "outer_atoms_move_out_from_slab_middle_A": {"F": -0.03}, "moment_within_spheres_of_topmost_atoms_μB": {"Ir": 0.85}, "their_moment_within_spheres_in_the_crystal_μB": {"Ir": 0.8}}, "structure": {"cell": {"a": 5.176, "c": 15.009}, "sites": [["Ag", "3a", 0, 0, 0], ["Ir", "3b", 0, 0, 0.5], ["F", "18f", 0.0232, 0.3099, 0.4263]], "relaxed_in": "r²SCAN", "starting_structure": "a calculated one, made by putting other elements into a structure from the Materials Project or the Crystallography Open Database and relaxing it with the learned potential PET-OMat", "slab": {"atoms": 96, "thickness_A": 15.7, "surface_cell": {"a": 8.87, "b": 10.44, "gamma": 106.5}}}, "ground_state": {"method": "r²SCAN", "program": "dft", "energy_above_hull_meV_per_atom": 0, "magnetic_order": "antiferromagnetic"}, "notes_on_the_results": {"notes": ["The values leave out spin–orbit coupling, which takes the crystal's gap from 0.25 to 0.16 eV, and can move both band edges. If it inverts the bands, the real face may have states that cross the gap.", "The remaining notes are on the crystal's structure and ground state.", "In its magnetic order, a distortion strains the crystal by up to 1.6% and shifts atoms by up to 0.04 Å, which is averaged out in the structure that is given.", "Without a U, the gap in r²SCAN of a compound with moments on an open d shell can be several times too narrow."]}, "run_times": {"this_property": ["The learned potential PET-OMat, first guess at the structure, which DFT may not use (16 atoms): 9 s on 4 vCPUs (AMD EPYC).", "The learned potential PET-OMat, screening and relaxations of candidate slabs, 4 runs: from 2.4 min (at most 96 atoms, 1 face) to 9.7 min (at most 200 atoms, 1 face) on 16 vCPUs, summing to 24 min.", "r²SCAN relaxation in a fixed cell, 6 runs (spin-polarised, cell with vacuum): from 3.0 min (64 atoms, 9 k-points, 11 steps) to 13 min (96 atoms, 9 k-points, 11 steps) on 16 vCPUs, summing to 46 min.", "r²SCAN single point, 12 runs (spin-polarised): from 15 s (16 atoms, 108 k-points) to 5.1 min (96 atoms, 12 k-points, cell with vacuum) on 16 vCPUs, summing to 21 min.", "r²SCAN single point with band energies, 4 runs (spin-polarised): from 33 s (16 atoms, 90 k-points, bands at 1 k-point) to 4.9 min (80 atoms, 15 k-points, bands at 22 k-points, cell with vacuum) on 16 vCPUs, summing to 11 min.", "r²SCAN single point with band energies (16 atoms, 30 k-points, bands at 1 k-point, spin-polarised): 29 s on 4 vCPUs (Intel Xeon).", "HSE06 single point with band energies (16 atoms, 30 k-points, bands at 6 k-points, spin-polarised): 63 s on 16 vCPUs (Intel Xeon).", "HSE06 single point, 3 runs (spin-polarised, cell with vacuum): from 7.6 min to 15 min (both of those: 64 atoms, 4 k-points) on 16 vCPUs (Intel Xeon), summing to 35 min.", "Together these used 37 vCPU-hours.", "These runs were for 3 cuts of its faces together."]}}